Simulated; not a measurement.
{"material": "amorphous Hf₀.₆Sc₀.₄O₁.₈ on GaN", "family": "amorphous insulators on GaN and silicon carbide", "design": {"channel": "GaN", "host": "Hf", "guest": "Sc", "share": 0.4, "nitrogen": 0}, "what": "one periodic stack of amorphous Hf₀.₆Sc₀.₄O₁.₈ and GaN(0001), with two interfaces", "formula": "Ga120Hf24Sc16H18N120O81", "method": "Quenched from the melt with the learned potential PET-MAD, and partly relaxed in r²SCAN with the channel's inner planes held. The barriers use this stack's line-up, HSE06 edges for the channel, and dielectric-dependent PBE0 edges for the vibrating glass. The channel is two mirrored halves, whose backs are capped with hydrogen and face each other across a gap.", "check_against_measurements": {"summary": "Barriers for holes were compared with 18 photoemission values from three groups, mostly of simple oxides on GaN. A change of insulator within one group's values was 0.63 eV off, against 1.03 eV for predicting no change, but among the metal oxides alone it was hardly better than predicting no change. Barriers for electrons failed the same check (1.6 eV off, no better than no change), and oxynitrides, the interface's own dipole and the other properties are unchecked.", "properties": {"barrier for holes": {"bar": "missed, with an error in a change of 0.63 eV, where 0.5 was allowed and predicting no change gives 1.03", "least_change_taken_as_resolved": "0.65 eV"}}, "failed": {"barrier for electrons": "an error in a change of 1.63 eV, against a bar of 0.50 and 1.60 for predicting no change"}}, "caveats": ["The hybrid's gaps of these glasses can miss those of real films by about 2 eV either way. Silica's is 9.9 eV against a measured 8.9 (Afanas'ev and Stesmans, 2000), and MgO's barriers on GaN are 2.3 eV for holes and 0.1 for electrons, against a measured 1.2 and 2.8 (Supardan and colleagues, 2019)."], "caution": "Some of these results are doubtful; see the notes after them.", "against_photoemission": "This very pair wasn't compared. In the check's HfO₂ on GaN, the barrier for holes is 0.31 eV above the median of 2 series of measurements (whose values span 1.3 eV). This design may miss by another amount.", "quench_ps": 13.8, "barriers_ev": {"electrons": 1.843, "holes": 1.079}, "r2scan_gap_at_one_k_point_ev": 2.167, "largest_force_left_ev_angstrom": 0.097, "structure_from_learned_potential": {"lattice_angstrom": [[9.567, 5.524, 0.0], [-9.567, 5.524, 0.0], [0.0, 0.0, 46.748]], "sites_fractional": [["Ga", 0.0059, 0.501, 0.5969], ["Ga", 0.1711, 0.8366, 0.5997], ["Ga", 0.0023, 0.9969, 0.6003], ["Ga", 0.1688, 0.3307, 0.5992], ["Ga", 0.3364, 0.6674, 0.601], ["Ga", 0.339, 0.1734, 0.5985], ["Ga", 0.5036, 0.4993, 0.6022], ["Ga", 0.671, 0.8312, 0.6018], ["Ga", 0.5047, 0.0042, 0.5994], ["Ga", 0.6772, 0.34, 0.5992], ["Ga", 0.8361, 0.6654, 0.5977], ["Ga", 0.8399, 0.1656, 0.6011], ["N", 0.1737, 0.6712, 0.5861], ["N", 0.3392, 0.005, 0.586], ["N", 0.1678, 0.1646, 0.5861], ["N", 0.3363, 0.4994, 0.5871], ["N", 0.5044, 0.8355, 0.5881], ["N", 0.5085, 0.3377, 0.5865], ["N", 0.6671, 0.6646, 0.5864], ["N", 0.835, 0.9982, 0.5871], ["N", 0.6736, 0.1687, 0.587], ["N", 0.8404, 0.5023, 0.5844], ["N", 0.0038, 0.8336, 0.5859], ["N", 0.0023, 0.3308, 0.5859], ["Ga", 0.1684, 0.668, 0.5444], ["Ga", 0.334, 0.0006, 0.5444], ["Ga", 0.1663, 0.166, 0.5444], ["Ga", 0.3341, 0.5, 0.5451], ["Ga", 0.5008, 0.8335, 0.5453], ["Ga", 0.5015, 0.3348, 0.5447], ["Ga", 0.6659, 0.6661, 0.5448], ["Ga", 0.8331, 0.9994, 0.5451], ["Ga", 0.6679, 0.167, 0.5449], ["Ga", 0.8339, 0.5002, 0.5435], ["Ga", 0.0007, 0.8338, 0.5443], ["Ga", 0.9999, 0.3321, 0.5443], ["N", 0.0, 0.5, 0.5309], ["N", 0.1667, 0.8333, 0.5309], ["N", 0.0, 0.0, 0.5309], ["N", 0.1667, 0.3333, 0.5309], ["N", 0.3333, 0.6667, 0.5309], ["N", 0.3333, 0.1667, 0.5309], ["N", 0.5, 0.5, 0.5309], ["N", 0.6667, 0.8333, 0.5309], ["N", 0.5, 0.0, 0.5309], ["N", 0.6667, 0.3333, 0.5309], ["N", 0.8333, 0.6667, 0.5309], ["N", 0.8333, 0.1667, 0.5309], ["Ga", 0.0, 0.5, 0.4891], ["Ga", 0.1667, 0.8333, 0.4891], ["Ga", 0.0, 0.0, 0.4891], ["Ga", 0.1667, 0.3333, 0.4891], ["Ga", 0.3333, 0.6667, 0.4891], ["Ga", 0.3333, 0.1667, 0.4891], ["Ga", 0.5, 0.5, 0.4891], ["Ga", 0.6667, 0.8333, 0.4891], ["Ga", 0.5, 0.0, 0.4891], ["Ga", 0.6667, 0.3333, 0.4891], ["Ga", 0.8333, 0.6667, 0.4891], ["Ga", 0.8333, 0.1667, 0.4891], ["N", 0.1667, 0.6667, 0.4754], ["N", 0.3333, 1.0, 0.4754], ["N", 0.1667, 0.1667, 0.4754], ["N", 0.3333, 0.5, 0.4754], ["N", 0.5, 0.8333, 0.4754], ["N", 0.5, 0.3333, 0.4754], ["N", 0.6667, 0.6667, 0.4754], ["N", 0.8333, 1.0, 0.4754], ["N", 0.6667, 0.1667, 0.4754], ["N", 0.8333, 0.5, 0.4754], ["N", 0.0, 0.8333, 0.4754], ["N", 1.0, 0.3333, 0.4754], ["Ga", 0.1667, 0.6667, 0.4335], ["Ga", 0.3333, 1.0, 0.4335], ["Ga", 0.1667, 0.1667, 0.4335], ["Ga", 0.3333, 0.5, 0.4335], ["Ga", 0.5, 0.8333, 0.4335], ["Ga", 0.5, 0.3333, 0.4335], ["Ga", 0.6667, 0.6667, 0.4335], ["Ga", 0.8333, 1.0, 0.4335], ["Ga", 0.6667, 0.1667, 0.4335], ["Ga", 0.8333, 0.5, 0.4335], ["Ga", 0.0, 0.8333, 0.4335], ["Ga", 1.0, 0.3333, 0.4335], ["N", 0.0, 0.5, 0.4198], ["N", 0.1667, 0.8333, 0.4198], ["N", 0.0, 0.0, 0.4198], ["N", 0.1667, 0.3333, 0.4198], ["N", 0.3333, 0.6667, 0.4198], ["N", 0.3333, 0.1667, 0.4198], ["N", 0.5, 0.5, 0.4198], ["N", 0.6667, 0.8333, 0.4198], ["N", 0.5, 0.0, 0.4198], ["N", 0.6667, 0.3333, 0.4198], ["N", 0.8333, 0.6667, 0.4198], ["N", 0.8333, 0.1667, 0.4198], ["Ga", 0.0, 0.5, 0.378], ["Ga", 0.1667, 0.8333, 0.378], ["Ga", 0.0, 0.0, 0.378], ["Ga", 0.1667, 0.3333, 0.378], ["Ga", 0.3333, 0.6667, 0.378], ["Ga", 0.3333, 0.1667, 0.378], ["Ga", 0.5, 0.5, 0.378], ["Ga", 0.6667, 0.8333, 0.378], ["Ga", 0.5, 0.0, 0.378], ["Ga", 0.6667, 0.3333, 0.378], ["Ga", 0.8333, 0.6667, 0.378], ["Ga", 0.8333, 0.1667, 0.378], ["N", 0.1667, 0.6667, 0.3643], ["N", 0.3333, 1.0, 0.3643], ["N", 0.1667, 0.1667, 0.3643], ["N", 0.3333, 0.5, 0.3643], ["N", 0.5, 0.8333, 0.3643], ["N", 0.5, 0.3333, 0.3643], ["N", 0.6667, 0.6667, 0.3643], ["N", 0.8333, 1.0, 0.3643], ["N", 0.6667, 0.1667, 0.3643], ["N", 0.8333, 0.5, 0.3643], ["N", 0.0, 0.8333, 0.3643], ["N", 1.0, 0.3333, 0.3643], ["H", 0.3333, 1.0, 0.3424], ["H", 0.1667, 0.1667, 0.3424], ["H", 0.3333, 0.5, 0.3424], ["H", 0.5, 0.8333, 0.3424], ["H", 0.6667, 0.6667, 0.3424], ["H", 0.6667, 0.1667, 0.3424], ["H", 0.8333, 0.5, 0.3424], ["H", 0.0, 0.8333, 0.3424], ["H", 1.0, 0.3333, 0.3424], ["Ga", 0.994, 0.4977, 0.0011], ["Ga", 0.163, 0.8281, 1.0], ["Ga", 0.0008, 0.9997, 0.9985], ["Ga", 0.1649, 0.333, 0.9983], ["Ga", 0.3276, 0.6652, 0.0007], ["Ga", 0.331, 0.1624, 0.9988], ["Ga", 0.494, 0.5, 0.0014], ["Ga", 0.6631, 0.8318, 0.0003], ["Ga", 0.5, 0.9997, 0.9999], ["Ga", 0.6635, 0.3338, 0.0003], ["Ga", 0.8304, 0.6656, 0.0001], ["Ga", 0.8367, 0.1698, 0.9993], ["N", 0.1613, 0.6635, 0.0144], ["N", 0.3314, 0.996, 0.0132], ["N", 0.167, 0.1658, 0.0129], ["N", 0.3278, 0.4978, 0.0141], ["N", 0.4976, 0.8336, 0.014], ["N", 0.4948, 0.3313, 0.0133], ["N", 0.6646, 0.6669, 0.0138], ["N", 0.8331, 0.9997, 0.0125], ["N", 0.6679, 0.1684, 0.0131], ["N", 0.8268, 0.499, 0.0146], ["N", 0.9968, 0.8324, 0.0133], ["N", 0.9996, 0.3333, 0.0138], ["Ga", 0.1661, 0.6664, 0.0557], ["Ga", 0.3332, 0.9996, 0.0551], ["Ga", 0.167, 0.1668, 0.0548], ["Ga", 0.332, 0.4992, 0.0555], ["Ga", 0.4998, 0.8336, 0.0556], ["Ga", 0.4991, 0.3326, 0.0553], ["Ga", 0.6669, 0.667, 0.0556], ["Ga", 0.8338, 0.0002, 0.0549], ["Ga", 0.6673, 0.1671, 0.0552], ["Ga", 0.8324, 0.4999, 0.0558], ["Ga", 0.9997, 0.8335, 0.0552], ["Ga", 0.0004, 0.3332, 0.0553], ["N", 0.0, 0.5, 0.0692], ["N", 0.1667, 0.8333, 0.0692], ["N", 0.0, 0.0, 0.0692], ["N", 0.1667, 0.3333, 0.0692], ["N", 0.3333, 0.6667, 0.0692], ["N", 0.3333, 0.1667, 0.0692], ["N", 0.5, 0.5, 0.0692], ["N", 0.6667, 0.8333, 0.0692], ["N", 0.5, 0.0, 0.0692], ["N", 0.6667, 0.3333, 0.0692], ["N", 0.8333, 0.6667, 0.0692], ["N", 0.8333, 0.1667, 0.0692], ["Ga", 0.0, 0.5, 0.1111], ["Ga", 0.1667, 0.8333, 0.1111], ["Ga", 0.0, 0.0, 0.1111], ["Ga", 0.1667, 0.3333, 0.1111], ["Ga", 0.3333, 0.6667, 0.1111], ["Ga", 0.3333, 0.1667, 0.1111], ["Ga", 0.5, 0.5, 0.1111], ["Ga", 0.6667, 0.8333, 0.1111], ["Ga", 0.5, 0.0, 0.1111], ["Ga", 0.6667, 0.3333, 0.1111], ["Ga", 0.8333, 0.6667, 0.1111], ["Ga", 0.8333, 0.1667, 0.1111], ["N", 0.1667, 0.6667, 0.1248], ["N", 0.3333, 1.0, 0.1248], ["N", 0.1667, 0.1667, 0.1248], ["N", 0.3333, 0.5, 0.1248], ["N", 0.5, 0.8333, 0.1248], ["N", 0.5, 0.3333, 0.1248], ["N", 0.6667, 0.6667, 0.1248], ["N", 0.8333, 1.0, 0.1248], ["N", 0.6667, 0.1667, 0.1248], ["N", 0.8333, 0.5, 0.1248], ["N", 0.0, 0.8333, 0.1248], ["N", 1.0, 0.3333, 0.1248], ["Ga", 0.1667, 0.6667, 0.1667], ["Ga", 0.3333, 1.0, 0.1667], ["Ga", 0.1667, 0.1667, 0.1667], ["Ga", 0.3333, 0.5, 0.1667], ["Ga", 0.5, 0.8333, 0.1667], ["Ga", 0.5, 0.3333, 0.1667], ["Ga", 0.6667, 0.6667, 0.1667], ["Ga", 0.8333, 1.0, 0.1667], ["Ga", 0.6667, 0.1667, 0.1667], ["Ga", 0.8333, 0.5, 0.1667], ["Ga", 0.0, 0.8333, 0.1667], ["Ga", 1.0, 0.3333, 0.1667], ["N", 0.0, 0.5, 0.1804], ["N", 0.1667, 0.8333, 0.1804], ["N", 0.0, 0.0, 0.1804], ["N", 0.1667, 0.3333, 0.1804], ["N", 0.3333, 0.6667, 0.1804], ["N", 0.3333, 0.1667, 0.1804], ["N", 0.5, 0.5, 0.1804], ["N", 0.6667, 0.8333, 0.1804], ["N", 0.5, 0.0, 0.1804], ["N", 0.6667, 0.3333, 0.1804], ["N", 0.8333, 0.6667, 0.1804], ["N", 0.8333, 0.1667, 0.1804], ["Ga", 0.0, 0.5, 0.2222], ["Ga", 0.1667, 0.8333, 0.2222], ["Ga", 0.0, 0.0, 0.2222], ["Ga", 0.1667, 0.3333, 0.2222], ["Ga", 0.3333, 0.6667, 0.2222], ["Ga", 0.3333, 0.1667, 0.2222], ["Ga", 0.5, 0.5, 0.2222], ["Ga", 0.6667, 0.8333, 0.2222], ["Ga", 0.5, 0.0, 0.2222], ["Ga", 0.6667, 0.3333, 0.2222], ["Ga", 0.8333, 0.6667, 0.2222], ["Ga", 0.8333, 0.1667, 0.2222], ["N", 0.1667, 0.6667, 0.2359], ["N", 0.3333, 1.0, 0.2359], ["N", 0.1667, 0.1667, 0.2359], ["N", 0.3333, 0.5, 0.2359], ["N", 0.5, 0.8333, 0.2359], ["N", 0.5, 0.3333, 0.2359], ["N", 0.6667, 0.6667, 0.2359], ["N", 0.8333, 1.0, 0.2359], ["N", 0.6667, 0.1667, 0.2359], ["N", 0.8333, 0.5, 0.2359], ["N", 0.0, 0.8333, 0.2359], ["N", 1.0, 0.3333, 0.2359], ["H", 0.3333, 1.0, 0.2577], ["H", 0.1667, 0.1667, 0.2577], ["H", 0.3333, 0.5, 0.2577], ["H", 0.5, 0.8333, 0.2577], ["H", 0.6667, 0.6667, 0.2577], ["H", 0.6667, 0.1667, 0.2577], ["H", 0.8333, 0.5, 0.2577], ["H", 0.0, 0.8333, 0.2577], ["H", 1.0, 0.3333, 0.2577], ["O", 0.8238, 0.2903, 0.7423], ["Sc", 0.5072, 0.6767, 0.6667], ["O", 0.1821, 0.0896, 0.8431], ["O", 0.4321, 0.6076, 0.848], ["O", 0.3032, 0.9298, 0.6978], ["O", 0.4727, 0.1251, 0.7369], ["O", 0.1249, 0.4319, 0.8495], ["O", 0.8453, 0.6565, 0.6368], ["O", 0.3387, 0.4933, 0.6831], ["O", 0.1392, 0.8116, 0.9608], ["O", 0.6503, 0.6479, 0.6893], ["O", 0.3658, 0.0223, 0.9023], ["O", 0.8994, 0.084, 0.7451], ["Hf", 0.0347, 0.168, 0.9326], ["O", 0.1085, 0.5884, 0.8071], ["Sc", 0.8275, 0.1548, 0.879], ["O", 0.2707, 0.7084, 0.8759], ["O", 0.6715, 0.8017, 0.6408], ["Hf", 0.7377, 0.9334, 0.7217], ["O", 0.3362, 0.6519, 0.6407], ["O", 0.5021, 0.5238, 0.9619], ["Sc", 0.8805, 0.3601, 0.9311], ["O", 0.9669, 0.974, 0.7975], ["O", 0.6248, 0.979, 0.7524], ["Hf", 0.6975, 0.1929, 0.6608], ["Sc", 0.9633, 0.4, 0.8232], ["Hf", 0.0292, 0.1452, 0.6679], ["O", 0.0436, 0.3132, 0.6896], ["O", 0.0268, 0.508, 0.6362], ["O", 0.3406, 0.1322, 0.9593], ["O", 0.5035, 0.0731, 0.7962], ["Hf", 0.434, 0.902, 0.8786], ["Hf", 0.6668, 0.3812, 0.875], ["O", 0.7694, 0.7933, 0.7404], ["Hf", 0.8279, 0.9417, 0.8247], ["O", 0.2024, 0.1752, 0.7531], ["O", 0.3459, 0.193, 0.6382], ["Sc", 0.0952, 0.755, 0.7136], ["O", 0.3472, 0.8237, 0.7567], ["Hf", 0.403, 0.3469, 0.6737], ["O", 0.848, 0.1703, 0.9588], ["Sc", 0.1543, 0.2522, 0.8331], ["O", 0.6343, 0.0275, 0.8624], ["Hf", 0.4667, 0.6659, 0.9371], ["O", 0.7902, 0.4892, 0.9112], ["O", 0.1124, 0.9235, 0.7335], ["Sc", 0.278, 0.6483, 0.8353], ["Hf", 0.3043, 0.1571, 0.8749], ["O", 0.687, 0.182, 0.9142], ["Sc", 0.0086, 0.4234, 0.7217], ["O", 0.3367, 0.5282, 0.9085], ["Hf", 0.6831, 0.0012, 0.9369], ["O", 0.9372, 0.709, 0.6874], ["O", 0.4322, 0.3781, 0.721], ["Hf", 0.6328, 0.5852, 0.7306], ["O", 0.9956, 0.2981, 0.9058], ["O", 0.513, 0.0438, 0.6403], ["O", 0.3069, 0.3316, 0.8651], ["O", 0.9556, 0.4904, 0.9632], ["Hf", 0.3399, 0.0304, 0.6588], ["O", 0.6093, 0.6247, 0.911], ["O", 0.7094, 0.0049, 0.8046], ["O", 0.7216, 0.4763, 0.7334], ["Sc", 0.8333, 0.7973, 0.6639], ["Hf", 0.9896, 0.6661, 0.9344], ["O", 0.2132, 0.1588, 0.6855], ["Hf", 0.3117, 0.3815, 0.7588], ["O", 0.512, 0.2386, 0.6831], ["O", 0.8716, 0.9784, 0.6888], ["O", 0.0213, 0.0109, 0.9587], ["O", 0.0874, 0.5779, 0.6881], ["O", 0.6083, 0.4911, 0.8518], ["Hf", 0.4936, 0.8978, 0.7918], ["O", 0.3178, 0.3772, 0.802], ["O", 0.1468, 0.3145, 0.9597], ["Sc", 0.0087, 0.9931, 0.7574], ["O", 0.0399, 0.8243, 0.9103], ["Hf", 0.6487, 0.5097, 0.9377], ["O", 0.6455, 0.8336, 0.9604], ["O", 0.3944, 0.6702, 0.796], ["O", 0.0031, 0.2694, 0.7981], ["O", 0.8392, 0.1589, 0.6419], ["Sc", 0.1624, 0.9767, 0.9352], ["Hf", 0.9008, 0.541, 0.6624], ["Sc", 0.1602, 0.4977, 0.8918], ["O", 0.5328, 0.0293, 0.9601], ["O", 0.8095, 0.369, 0.6886], ["O", 0.9334, 0.1127, 0.8497], ["Hf", 0.4651, 0.9402, 0.7233], ["O", 0.1874, 0.4553, 0.7473], ["Hf", 0.5038, 0.1643, 0.935], ["O", 0.5181, 0.8499, 0.9115], ["Sc", 0.4676, 0.5106, 0.8798], ["O", 0.9877, 0.9867, 0.6398], ["O", 0.6386, 0.3342, 0.9599], ["Sc", 0.2868, 0.1078, 0.724], ["Sc", 0.6197, 0.154, 0.8302], ["O", 0.148, 0.3142, 0.6391], ["O", 0.1712, 0.1341, 0.9092], ["O", 0.6469, 0.0964, 0.6998], ["Hf", 0.825, 0.1741, 0.7762], ["O", 0.1994, 0.8732, 0.6381], ["O", 0.5048, 0.2012, 0.8574], ["Sc", 0.2037, 0.6234, 0.7698], ["O", 0.516, 0.5454, 0.7667], ["O", 0.5138, 0.33, 0.9076], ["Hf", 0.5087, 0.5752, 0.8126], ["O", 0.4109, 0.8642, 0.8332], ["O", 0.0587, 0.6077, 0.7422], ["Hf", 0.1743, 0.4876, 0.663], ["O", 0.8366, 0.0309, 0.9107], ["O", 0.7753, 0.2875, 0.8021], ["O", 0.6926, 0.7422, 0.8178], ["O", 0.5335, 0.8187, 0.7029], ["O", 0.8196, 0.6494, 0.9597], ["O", 0.0415, 0.548, 0.9121], ["O", 0.8027, 0.3258, 0.8576], ["Hf", 0.6559, 0.2822, 0.7216], ["O", 0.3309, 0.6674, 0.9622], ["O", 0.4934, 0.4879, 0.6417], ["O", 0.7283, 0.3621, 0.6378]]}, "structure_after_r2scan": {"lattice_angstrom": [[9.567, 5.524, 0.0], [-9.567, 5.524, 0.0], [0.0, 0.0, 46.748]], "sites_fractional": [["Ga", 0.0046, 0.5016, 0.5971], ["Ga", 0.1708, 0.8373, 0.6001], ["Ga", 0.0014, 0.9975, 0.6008], ["Ga", 0.1687, 0.3319, 0.5998], ["Ga", 0.3353, 0.6681, 0.6012], ["Ga", 0.3373, 0.1736, 0.5991], ["Ga", 0.5027, 0.5006, 0.6027], ["Ga", 0.6696, 0.8317, 0.602], ["Ga", 0.5042, 0.0055, 0.5996], ["Ga", 0.6756, 0.3404, 0.5995], ["Ga", 0.835, 0.6662, 0.598], ["Ga", 0.8394, 0.1661, 0.6009], ["N", 0.1725, 0.6717, 0.5862], ["N", 0.3386, 0.0059, 0.5862], ["N", 0.1668, 0.1655, 0.5864], ["N", 0.3358, 0.5004, 0.5873], ["N", 0.5034, 0.8365, 0.5882], ["N", 0.5068, 0.3381, 0.5868], ["N", 0.6662, 0.6653, 0.5866], ["N", 0.8344, 0.9985, 0.5871], ["N", 0.6734, 0.1697, 0.587], ["N", 0.8391, 0.5028, 0.5846], ["N", 0.0035, 0.8345, 0.5862], ["N", 0.0024, 0.3319, 0.5861], ["Ga", 0.1683, 0.6682, 0.5445], ["Ga", 0.3341, 0.0009, 0.5446], ["Ga", 0.1662, 0.1662, 0.5446], ["Ga", 0.3341, 0.5001, 0.5453], ["Ga", 0.5007, 0.8336, 0.5454], ["Ga", 0.5013, 0.3349, 0.5449], ["Ga", 0.6657, 0.6661, 0.545], ["Ga", 0.8331, 0.9995, 0.5452], ["Ga", 0.6679, 0.1672, 0.5449], ["Ga", 0.8338, 0.5004, 0.5437], ["Ga", 0.0008, 0.8339, 0.5446], ["Ga", 0.0001, 0.3323, 0.5444], ["N", 0.0, 0.5, 0.5309], ["N", 0.1667, 0.8333, 0.5309], ["N", 0.0, 0.0, 0.5309], ["N", 0.1667, 0.3333, 0.5309], ["N", 0.3333, 0.6667, 0.5309], ["N", 0.3333, 0.1667, 0.5309], ["N", 0.5, 0.5, 0.5309], ["N", 0.6667, 0.8333, 0.5309], ["N", 0.5, 0.0, 0.5309], ["N", 0.6667, 0.3333, 0.5309], ["N", 0.8333, 0.6667, 0.5309], ["N", 0.8333, 0.1667, 0.5309], ["Ga", 0.0, 0.5, 0.4891], ["Ga", 0.1667, 0.8333, 0.4891], ["Ga", 0.0, 0.0, 0.4891], ["Ga", 0.1667, 0.3333, 0.4891], ["Ga", 0.3333, 0.6667, 0.4891], ["Ga", 0.3333, 0.1667, 0.4891], ["Ga", 0.5, 0.5, 0.4891], ["Ga", 0.6667, 0.8333, 0.4891], ["Ga", 0.5, 0.0, 0.4891], ["Ga", 0.6667, 0.3333, 0.4891], ["Ga", 0.8333, 0.6667, 0.4891], ["Ga", 0.8333, 0.1667, 0.4891], ["N", 0.1667, 0.6667, 0.4754], ["N", 0.3333, 1.0, 0.4754], ["N", 0.1667, 0.1667, 0.4754], ["N", 0.3333, 0.5, 0.4754], ["N", 0.5, 0.8333, 0.4754], ["N", 0.5, 0.3333, 0.4754], ["N", 0.6667, 0.6667, 0.4754], ["N", 0.8333, 1.0, 0.4754], ["N", 0.6667, 0.1667, 0.4754], ["N", 0.8333, 0.5, 0.4754], ["N", 0.0, 0.8333, 0.4754], ["N", 1.0, 0.3333, 0.4754], ["Ga", 0.1667, 0.6667, 0.4335], ["Ga", 0.3333, 1.0, 0.4335], ["Ga", 0.1667, 0.1667, 0.4335], ["Ga", 0.3333, 0.5, 0.4335], ["Ga", 0.5, 0.8333, 0.4335], ["Ga", 0.5, 0.3333, 0.4335], ["Ga", 0.6667, 0.6667, 0.4335], ["Ga", 0.8333, 1.0, 0.4335], ["Ga", 0.6667, 0.1667, 0.4335], ["Ga", 0.8333, 0.5, 0.4335], ["Ga", 0.0, 0.8333, 0.4335], ["Ga", 1.0, 0.3333, 0.4335], ["N", 0.0, 0.5, 0.4198], ["N", 0.1667, 0.8333, 0.4198], ["N", 0.0, 0.0, 0.4198], ["N", 0.1667, 0.3333, 0.4198], ["N", 0.3333, 0.6667, 0.4198], ["N", 0.3333, 0.1667, 0.4198], ["N", 0.5, 0.5, 0.4198], ["N", 0.6667, 0.8333, 0.4198], ["N", 0.5, 0.0, 0.4198], ["N", 0.6667, 0.3333, 0.4198], ["N", 0.8333, 0.6667, 0.4198], ["N", 0.8333, 0.1667, 0.4198], ["Ga", 0.0, 0.5, 0.378], ["Ga", 0.1667, 0.8333, 0.378], ["Ga", 0.0, 0.0, 0.378], ["Ga", 0.1667, 0.3333, 0.378], ["Ga", 0.3333, 0.6667, 0.378], ["Ga", 0.3333, 0.1667, 0.378], ["Ga", 0.5, 0.5, 0.378], ["Ga", 0.6667, 0.8333, 0.378], ["Ga", 0.5, 0.0, 0.378], ["Ga", 0.6667, 0.3333, 0.378], ["Ga", 0.8333, 0.6667, 0.378], ["Ga", 0.8333, 0.1667, 0.378], ["N", 0.1667, 0.6667, 0.3643], ["N", 0.3333, 1.0, 0.3643], ["N", 0.1667, 0.1667, 0.3643], ["N", 0.3333, 0.5, 0.3643], ["N", 0.5, 0.8333, 0.3643], ["N", 0.5, 0.3333, 0.3643], ["N", 0.6667, 0.6667, 0.3643], ["N", 0.8333, 1.0, 0.3643], ["N", 0.6667, 0.1667, 0.3643], ["N", 0.8333, 0.5, 0.3643], ["N", 0.0, 0.8333, 0.3643], ["N", 1.0, 0.3333, 0.3643], ["H", 0.3333, 1.0, 0.3424], ["H", 0.1667, 0.1667, 0.3424], ["H", 0.3333, 0.5, 0.3424], ["H", 0.5, 0.8333, 0.3424], ["H", 0.6667, 0.6667, 0.3424], ["H", 0.6667, 0.1667, 0.3424], ["H", 0.8333, 0.5, 0.3424], ["H", 0.0, 0.8333, 0.3424], ["H", 1.0, 0.3333, 0.3424], ["Ga", 0.9932, 0.4969, 0.0012], ["Ga", 0.1618, 0.8273, 0.0002], ["Ga", 1.0, 0.999, 0.9986], ["Ga", 0.1637, 0.3317, 0.9984], ["Ga", 0.3271, 0.6647, 0.0011], ["Ga", 0.3301, 0.1616, 0.9988], ["Ga", 0.4934, 0.4995, 0.0015], ["Ga", 0.6623, 0.8315, 0.0005], ["Ga", 0.4989, 0.9991, 0.0], ["Ga", 0.6632, 0.3336, 0.0001], ["Ga", 0.8293, 0.6649, 0.0001], ["Ga", 0.8355, 0.1688, 0.9995], ["N", 0.1604, 0.6629, 0.0145], ["N", 0.3306, 0.9955, 0.0132], ["N", 0.1664, 0.165, 0.013], ["N", 0.3271, 0.497, 0.0142], ["N", 0.4973, 0.8335, 0.0142], ["N", 0.4945, 0.3307, 0.0132], ["N", 0.664, 0.6665, 0.0139], ["N", 0.8325, 0.9993, 0.0126], ["N", 0.6671, 0.1681, 0.0131], ["N", 0.8261, 0.4987, 0.0147], ["N", 0.9959, 0.8317, 0.0133], ["N", 0.9987, 0.3326, 0.0138], ["Ga", 0.1659, 0.6663, 0.0557], ["Ga", 0.333, 0.9994, 0.0551], ["Ga", 0.1669, 0.1667, 0.0548], ["Ga", 0.3318, 0.499, 0.0555], ["Ga", 0.4997, 0.8336, 0.0556], ["Ga", 0.499, 0.3326, 0.0552], ["Ga", 0.6669, 0.667, 0.0556], ["Ga", 0.8338, 0.0001, 0.0549], ["Ga", 0.6672, 0.1672, 0.0551], ["Ga", 0.8322, 0.4999, 0.0558], ["Ga", 0.9993, 0.8334, 0.0551], ["Ga", 0.0003, 0.3332, 0.0553], ["N", 0.0, 0.5, 0.0692], ["N", 0.1667, 0.8333, 0.0692], ["N", 0.0, 0.0, 0.0692], ["N", 0.1667, 0.3333, 0.0692], ["N", 0.3333, 0.6667, 0.0692], ["N", 0.3333, 0.1667, 0.0692], ["N", 0.5, 0.5, 0.0692], ["N", 0.6667, 0.8333, 0.0692], ["N", 0.5, 0.0, 0.0692], ["N", 0.6667, 0.3333, 0.0692], ["N", 0.8333, 0.6667, 0.0692], ["N", 0.8333, 0.1667, 0.0692], ["Ga", 0.0, 0.5, 0.1111], ["Ga", 0.1667, 0.8333, 0.1111], ["Ga", 0.0, 0.0, 0.1111], ["Ga", 0.1667, 0.3333, 0.1111], ["Ga", 0.3333, 0.6667, 0.1111], ["Ga", 0.3333, 0.1667, 0.1111], ["Ga", 0.5, 0.5, 0.1111], ["Ga", 0.6667, 0.8333, 0.1111], ["Ga", 0.5, 0.0, 0.1111], ["Ga", 0.6667, 0.3333, 0.1111], ["Ga", 0.8333, 0.6667, 0.1111], ["Ga", 0.8333, 0.1667, 0.1111], ["N", 0.1667, 0.6667, 0.1248], ["N", 0.3333, 1.0, 0.1248], ["N", 0.1667, 0.1667, 0.1248], ["N", 0.3333, 0.5, 0.1248], ["N", 0.5, 0.8333, 0.1248], ["N", 0.5, 0.3333, 0.1248], ["N", 0.6667, 0.6667, 0.1248], ["N", 0.8333, 1.0, 0.1248], ["N", 0.6667, 0.1667, 0.1248], ["N", 0.8333, 0.5, 0.1248], ["N", 0.0, 0.8333, 0.1248], ["N", 1.0, 0.3333, 0.1248], ["Ga", 0.1667, 0.6667, 0.1667], ["Ga", 0.3333, 1.0, 0.1667], ["Ga", 0.1667, 0.1667, 0.1667], ["Ga", 0.3333, 0.5, 0.1667], ["Ga", 0.5, 0.8333, 0.1667], ["Ga", 0.5, 0.3333, 0.1667], ["Ga", 0.6667, 0.6667, 0.1667], ["Ga", 0.8333, 1.0, 0.1667], ["Ga", 0.6667, 0.1667, 0.1667], ["Ga", 0.8333, 0.5, 0.1667], ["Ga", 0.0, 0.8333, 0.1667], ["Ga", 1.0, 0.3333, 0.1667], ["N", 0.0, 0.5, 0.1804], ["N", 0.1667, 0.8333, 0.1804], ["N", 0.0, 0.0, 0.1804], ["N", 0.1667, 0.3333, 0.1804], ["N", 0.3333, 0.6667, 0.1804], ["N", 0.3333, 0.1667, 0.1804], ["N", 0.5, 0.5, 0.1804], ["N", 0.6667, 0.8333, 0.1804], ["N", 0.5, 0.0, 0.1804], ["N", 0.6667, 0.3333, 0.1804], ["N", 0.8333, 0.6667, 0.1804], ["N", 0.8333, 0.1667, 0.1804], ["Ga", 0.0, 0.5, 0.2222], ["Ga", 0.1667, 0.8333, 0.2222], ["Ga", 0.0, 0.0, 0.2222], ["Ga", 0.1667, 0.3333, 0.2222], ["Ga", 0.3333, 0.6667, 0.2222], ["Ga", 0.3333, 0.1667, 0.2222], ["Ga", 0.5, 0.5, 0.2222], ["Ga", 0.6667, 0.8333, 0.2222], ["Ga", 0.5, 0.0, 0.2222], ["Ga", 0.6667, 0.3333, 0.2222], ["Ga", 0.8333, 0.6667, 0.2222], ["Ga", 0.8333, 0.1667, 0.2222], ["N", 0.1667, 0.6667, 0.2359], ["N", 0.3333, 1.0, 0.2359], ["N", 0.1667, 0.1667, 0.2359], ["N", 0.3333, 0.5, 0.2359], ["N", 0.5, 0.8333, 0.2359], ["N", 0.5, 0.3333, 0.2359], ["N", 0.6667, 0.6667, 0.2359], ["N", 0.8333, 1.0, 0.2359], ["N", 0.6667, 0.1667, 0.2359], ["N", 0.8333, 0.5, 0.2359], ["N", 0.0, 0.8333, 0.2359], ["N", 1.0, 0.3333, 0.2359], ["H", 0.3333, 1.0, 0.2577], ["H", 0.1667, 0.1667, 0.2577], ["H", 0.3333, 0.5, 0.2577], ["H", 0.5, 0.8333, 0.2577], ["H", 0.6667, 0.6667, 0.2577], ["H", 0.6667, 0.1667, 0.2577], ["H", 0.8333, 0.5, 0.2577], ["H", 0.0, 0.8333, 0.2577], ["H", 1.0, 0.3333, 0.2577], ["O", 0.8167, 0.2893, 0.7421], ["Sc", 0.5024, 0.6819, 0.6674], ["O", 0.1746, 0.087, 0.8436], ["O", 0.4208, 0.6005, 0.8486], ["O", 0.2992, 0.9315, 0.6982], ["O", 0.4684, 0.1266, 0.7378], ["O", 0.1149, 0.4257, 0.8495], ["O", 0.8409, 0.6571, 0.637], ["O", 0.3337, 0.4987, 0.6835], ["O", 0.1343, 0.8083, 0.9612], ["O", 0.6484, 0.6603, 0.6905], ["O", 0.3616, 0.0194, 0.9027], ["O", 0.8926, 0.0775, 0.7455], ["Hf", 0.0305, 0.1638, 0.9327], ["O", 0.0999, 0.5833, 0.8072], ["Sc", 0.8214, 0.1536, 0.8794], ["O", 0.2629, 0.7028, 0.8762], ["O", 0.6667, 0.8038, 0.6409], ["Hf", 0.7314, 0.9235, 0.7227], ["O", 0.3314, 0.6533, 0.6408], ["O", 0.5005, 0.5225, 0.9622], ["Sc", 0.875, 0.356, 0.9315], ["O", 0.9605, 0.9696, 0.7985], ["O", 0.6218, 0.9788, 0.7524], ["Hf", 0.6993, 0.1937, 0.6608], ["Sc", 0.9543, 0.3947, 0.8227], ["Hf", 0.0212, 0.1452, 0.6683], ["O", 0.0354, 0.3146, 0.6894], ["O", 0.0202, 0.5064, 0.6364], ["O", 0.3386, 0.1303, 0.9594], ["O", 0.4922, 0.0624, 0.7966], ["Hf", 0.4261, 0.8958, 0.8788], ["Hf", 0.6606, 0.3816, 0.8742], ["O", 0.7555, 0.7845, 0.7427], ["Hf", 0.821, 0.9409, 0.8251], ["O", 0.2026, 0.1773, 0.7542], ["O", 0.3381, 0.189, 0.6387], ["Sc", 0.0906, 0.7574, 0.7136], ["O", 0.3438, 0.822, 0.7568], ["Hf", 0.3898, 0.3462, 0.6736], ["O", 0.8438, 0.1666, 0.9591], ["Sc", 0.1455, 0.25, 0.8338], ["O", 0.6272, 0.0256, 0.8632], ["Hf", 0.4634, 0.6636, 0.9373], ["O", 0.7857, 0.4893, 0.9105], ["O", 0.1081, 0.9267, 0.7334], ["Sc", 0.2692, 0.6431, 0.8353], ["Hf", 0.2976, 0.1537, 0.8751], ["O", 0.6839, 0.1792, 0.9147], ["Sc", 0.0019, 0.4245, 0.7221], ["O", 0.3302, 0.5263, 0.9092], ["Hf", 0.6783, 0.998, 0.9368], ["O", 0.931, 0.7096, 0.6876], ["O", 0.4238, 0.3858, 0.721], ["Hf", 0.6196, 0.5787, 0.7311], ["O", 0.9905, 0.2944, 0.9062], ["O", 0.5141, 0.0473, 0.6402], ["O", 0.2963, 0.3268, 0.8665], ["O", 0.9506, 0.4864, 0.9636], ["Hf", 0.3411, 0.031, 0.6592], ["O", 0.6037, 0.6215, 0.9109], ["O", 0.7028, 0.0042, 0.805], ["O", 0.7141, 0.4759, 0.7329], ["Sc", 0.8286, 0.7987, 0.6642], ["Hf", 0.9852, 0.6626, 0.9346], ["O", 0.2026, 0.163, 0.6864], ["Hf", 0.3043, 0.3829, 0.7602], ["O", 0.4955, 0.2381, 0.6846], ["O", 0.8672, 0.9778, 0.6894], ["O", 0.0179, 0.0073, 0.9589], ["O", 0.0818, 0.5804, 0.688], ["O", 0.5969, 0.488, 0.8505], ["Hf", 0.4887, 0.8906, 0.7922], ["O", 0.3057, 0.3739, 0.8032], ["O", 0.1433, 0.3094, 0.9599], ["Sc", 0.0109, 0.9986, 0.7588], ["O", 0.0401, 0.8204, 0.9101], ["Hf", 0.6449, 0.5068, 0.9373], ["O", 0.6432, 0.8328, 0.9607], ["O", 0.3839, 0.6637, 0.7961], ["O", 0.9929, 0.2633, 0.7978], ["O", 0.8403, 0.1601, 0.6418], ["Sc", 0.1603, 0.9729, 0.9352], ["Hf", 0.8961, 0.5424, 0.6627], ["Sc", 0.1528, 0.4923, 0.8916], ["O", 0.5293, 0.0277, 0.9603], ["O", 0.8032, 0.3695, 0.6884], ["O", 0.9272, 0.1133, 0.8498], ["Hf", 0.461, 0.9417, 0.7241], ["O", 0.1777, 0.4532, 0.748], ["Hf", 0.5008, 0.162, 0.9349], ["O", 0.5125, 0.8466, 0.9119], ["Sc", 0.4578, 0.5065, 0.8805], ["O", 0.9841, 0.9874, 0.6401], ["O", 0.6366, 0.3322, 0.9598], ["Sc", 0.2836, 0.111, 0.7239], ["Sc", 0.6114, 0.1487, 0.8301], ["O", 0.1501, 0.3172, 0.6398], ["O", 0.1668, 0.1297, 0.9096], ["O", 0.6369, 0.0993, 0.6991], ["Hf", 0.8158, 0.1697, 0.7757], ["O", 0.2017, 0.8736, 0.6385], ["O", 0.4989, 0.2007, 0.8574], ["Sc", 0.1966, 0.6231, 0.7701], ["O", 0.5109, 0.5366, 0.7685], ["O", 0.5109, 0.3285, 0.9075], ["Hf", 0.5033, 0.5674, 0.8142], ["O", 0.4063, 0.8577, 0.8338], ["O", 0.053, 0.6092, 0.7421], ["Hf", 0.1688, 0.4895, 0.6632], ["O", 0.8315, 0.0278, 0.9108], ["O", 0.7659, 0.2821, 0.8019], ["O", 0.6793, 0.7432, 0.8194], ["O", 0.5281, 0.8214, 0.7033], ["O", 0.8151, 0.6455, 0.9598], ["O", 0.0352, 0.5419, 0.9127], ["O", 0.7945, 0.3231, 0.8575], ["Hf", 0.6487, 0.2815, 0.7213], ["O", 0.3295, 0.6665, 0.9627], ["O", 0.4901, 0.4893, 0.6422], ["O", 0.7219, 0.3604, 0.6381]]}, "definitions": "The barrier for holes is the channel's valence edge less the insulator's, and that for electrons is the insulator's conduction edge less the channel's. By our own rule, the glass's valence edge passes over one filled level for every 20 anions, which in oxides usually puts it 0.2 to 0.7 eV under the highest, and with nitrogen can put it further. Its conduction edge passes over up to as many empty levels that are spread over fewer than ten atoms.", "notes_on_the_results": {"known_limit": "Against 12 measured cases on GaN and SiC, ten of this method's conduction edges were within about 0.8 eV, as often high as low. MgO's was about 3 eV too low, and that of an oxide of Al and Ti 1.5 eV too high. So a change in the barrier for electrons between insulators was no better than predicting none. "}, "run_times": ["r²SCAN and HSE06 on the channel's crystal (4 atoms): 11 s on 16 vCPUs (Intel Xeon).", "melt, quench and vibrations of the glass with PET-MAD, 6 runs (98 atoms): 1,134 to 1,281 s each on 4 vCPUs (Intel Xeon).", "r²SCAN relaxation of the glass in the DFT code, 6 runs (98 atoms): 154 to 332 s each on 16 vCPUs (AMD EPYC, Intel Xeon).", "levels of the glass in the DFT code, once with HSE06 and twice with dielectric-dependent PBE0, 6 runs (98 atoms): 350 to 711 s each on 16 vCPUs (AMD EPYC, Intel Xeon).", "melt and quench of the insulator on the channel with PET-MAD, 10 runs (289 atoms): 847 to 1,602 s each on 16 vCPUs (AMD EPYC, Intel Xeon).", "r²SCAN relaxation of the stack in the DFT code, 10 runs (379 atoms): 498 to 1,521 s each on 16 vCPUs (AMD EPYC)."]}